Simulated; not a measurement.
{"property": "capture of carriers at a defect's level", "host": "wurtzite AlN", "formula": "AlN", "space_group": "P6_3mc", "defect": "Si on a site of Al next to Zr on a site of Al", "symbol": "Si_Al–Zr_Al", "level": "(+1/0)", "series": ["Capture at the levels of Si_Al–Zr_Al in wurtzite AlN", "Capture at the (+1/0) level of Si_Al in wurtzite AlN, alone and with a neighbouring defect", "Capture at the (+1/0) level of Zr_Al in wurtzite AlN, alone and with a neighbouring defect"], "method": "Every value is calculated by DFT, and not measured, in our plane-wave PAW DFT code. Each is under its method's name: the screened hybrid HSE06; DD-r²SCAN, which is r²SCAN with a share of 1/ε∞ = 0.236 of unscreened exact exchange; the middle-range hybrid HISS; or plain r²SCAN, whose gap is too narrow. The cell has 160 sites, on r²SCAN's lattice, with one mean-value k-point and smooth cutoffs centred on 480 eV (HSE06 and HISS) and 510 eV (DD-r²SCAN and r²SCAN). Each charge's start came from a search of many sites, shapes and spins in r²SCAN and HSE06, on an earlier build. HSE06 relaxed those starts. To find two states that a downhill path joins, one charge's structure is then given the other charge and relaxed. Each method relaxed both states at those spins, and followed each along the line through the minima, with closed shells kept unpolarised. Lower electronic states were searched for at both minima's structures, and not at the other points. The points take a looser SCF tolerance than the default, which moved a test's energy by under 0.2 meV. Where the carrier leaves its orbital on the defect, the difference of the two curves is extended as a straight line. Levels have Kumagai and Oba's correction (Phys. Rev. B 89, 195205), and count from that method's own band edges. The ions beyond the cell are added, as a second vibration that a point charge displaces, to the relaxation energies, Huang–Rhys factors, light, barriers and cross-sections. Cross-sections follow Alkauskas, Yan and Van de Walle (Phys. Rev. B 90, 075202), on each method's anharmonic curves. All take HSE06's electron–phonon coupling with the bands within 26 meV of the edge, uncorrected for the cell's charge, and a point charge's Sommerfeld factor at HSE06's harmonic mean mass. That analysis is by our own code. There is no spin–orbit coupling, dispersion term, vibrational entropy or narrowing of the gap by vibrations.", "lab_check": {"result": "This kind missed most of the marks that were set before it was compared with measurements. Only its levels passed. The figures are HSE06's, mostly for Si, Ge and GaN, and no gate oxide or silicon nitride was checked.", "levels": "Passed in HSE06 and DD-r²SCAN, and missed in the other two. 55 of 57 were found, and missed by 0.13 eV on average (10% of the gap), and by up to 0.67. DD-r²SCAN's missed by 0.13, HISS's by 0.18 and r²SCAN's by 0.28. Differences within a host missed by 0.14 eV, which is 90% of their mean size, though those over 0.2 eV had the right sign in 93% of pairs. The only three in oxides (Ga₂O₃ and ZnO) were all about 0.4 eV too shallow (34 to 71% of their depth). HSE06's gaps of GaN and AlN are 8% too narrow, and the other hybrids' 5 to 16% too wide. Oxides' gaps may be further off.", "relaxation_energies": "Missed. 20 were too large by 0.17 eV on average (53% of the measured mean), as an offset and not a factor, and the other hybrids' were larger still. In GaN about 0.07 eV of that comes from how the measured ones are defined. Changes within a host were good to 28%, and those over 0.1 eV had the right sign in 96% of pairs. Ten phonon energies were 37% too low, largely as they leave out the ions beyond the cell.", "light": "Missed. All 16 energies were too low, by 0.45 eV on average (17%; DD-r²SCAN's missed by 12% and HISS's by 11%) and by up to 1.3 in ZnO, though changes over 0.2 eV within a host all had the right sign. Ten widths in GaN were within 11% on average, but their order was unreliable.", "cross_sections": "Missed badly. 30 of 44 got a value. The 16 that release under three times their relaxation energy were off by a median factor of 10, and by up to 10⁵. The other 14 were off by a median factor of about 6,000, and by up to 10¹⁰ or more, nearly all too low, as were all 7 at attractive centres.", "barriers": "Missed. The cross-sections' own had a value for only 11, which missed by 0.02 eV on average, or as much as their size. Of the 16 classical barriers on the curves, 8 were under 0.1 eV, and the rest were 0.12 to 2.3 eV. So a high barrier or a small cross-section here doesn't show that the real capture is slow."}, "known_error": "A random sample, of 69 levels of 25 defects, was repeated in HSE06 in a cell about twice as large, at one k-point. In gaps over 2 eV the levels moved by 0.3% of the gap on average, the relaxation energies by 1.5% of their mean and the barriers by 5% of theirs. In narrower gaps those were 1.3%, 7% and 27%, the last mostly in a few cases. Cross-sections typically moved under twofold, but at worst by over 10⁵ (in Ge). By the later, fuller set of those repeats, about one in nine distances between the minima, and one in seven Huang–Rhys factors, moved by 10% or more. Searching 26 crossings in all coordinates changed their barriers by about 20% of their mean, and lowered 5 by over 0.1 eV. In a small cell, VASP's HSE06 repeated 172 sums of the two relaxation energies to 0.3% of their mean in the wider gaps, and to 0.5% in the narrower. In one more it ended in another electronic state, and was 55% higher. A barrier that rests on an extended curve is rough. Searching 61 defects again, with three times the random moves, found a lower state at 7 of their 183 stable charges (4%).", "definitions": "Q is the mass-weighted distance along the straight line from the higher charge's minimum (x = 0) to the lower's (x = 1). A charge's relaxation energy is its energy at the other's structure above its own minimum. Its phonon energy is from the cell's curvature along Q about that minimum, and its Huang–Rhys factor counts the phonons in its relaxation. A barrier on the curves is the least classical energy at which the two states meet, with the carrier at its band's edge. Tunnelling or a crossing off the line can make a real activation energy far lower, and a repulsive centre's field adds to it. Marcus's is (released − λ)²/4λ, for the mean relaxation energy λ, where the two are within twofold. A capture is inverted if it releases more than the final charge's relaxation energy. Light's energies are vertical ones, between the level and that band's edge. They're given where they lie in the gap and both charges keep the carrier on the defect, and don't show that it glows. A width is at half height, for a Gaussian. It takes one vibration along the line for all those in the cell, and so is narrower than they would give wherever soft and stiff ones both take part. A cross-section is for direct capture by many phonons alone, into one final structure, and is the coefficient over √(3kT/m), with the density-of-states mass. It leaves out capture through excited or hydrogen-like states, other vibrations, Auger capture and light, so a real one can be far larger. The carrier is taken to be in its band, though many oxides trap holes by themselves. A host's atom between the sites, with an empty site beside it, has sometimes just swung aside by about 1 Å, with its bonds whole. A small v is a vacancy.", "band_gap_eV": {"HSE06": 5.59, "DD-r²SCAN": 6.65, "HISS": 6.62, "r²SCAN": 4.91}, "level_above_valence_band_eV": {"HSE06": 4.71, "DD-r²SCAN": 5.25, "HISS": 5.3, "r²SCAN": 4.11}, "distance_between_the_minima_u½Å": {"HSE06": 1.57, "DD-r²SCAN": 1.64, "HISS": 1.53, "r²SCAN": 1.65}, "longest_move_of_an_atom_Å": {"HSE06": 0.13, "DD-r²SCAN": 0.14, "HISS": 0.13, "r²SCAN": 0.14}, "part_of_each_relaxation_energy_from_ions_beyond_the_cell_eV": 0.2, "states": [{"charge": 1, "net_spin_μB": 1, "structure_in_HSE06": "One Si lies on a 4-fold site of Al, with 4 N at 1.73 to 1.79 Å. One Zr lies on a 4-fold site of Al, with 5 N at 2.03 to 2.73 Å. Those two atoms are 3.25 Å apart.", "relaxation_energy_eV": {"HSE06": 0.74, "DD-r²SCAN": 0.82, "HISS": 0.8, "r²SCAN": 0.77}, "phonon_energy_meV": {"HSE06": 43, "DD-r²SCAN": 44, "HISS": 47, "r²SCAN": 41}, "Huang_Rhys_factor": {"HSE06": 14.0, "DD-r²SCAN": 16.0, "HISS": 15.0, "r²SCAN": 15.0}}, {"charge": 0, "net_spin_μB": 2, "structure_in_HSE06": "One Si lies on a 4-fold site of Al, with 4 N at 1.71 to 1.79 Å. One Zr lies 0.35 Å from a 4-fold site of Al, with 5 N at 2.12 to 2.67 Å. Those two atoms are 3.20 Å apart.", "relaxation_energy_eV": {"HSE06": 0.67, "DD-r²SCAN": 0.73, "HISS": 0.73, "r²SCAN": 0.67}, "phonon_energy_meV": {"HSE06": 41, "DD-r²SCAN": 42, "HISS": 44, "r²SCAN": 40}, "Huang_Rhys_factor": {"HSE06": 13.0, "DD-r²SCAN": 14.0, "HISS": 14.0, "r²SCAN": 13.0}}], "electron_capture": {"reaction": "Si_Al–Zr_Al(+1) + e⁻ → Si_Al–Zr_Al(0)", "centre": "attractive", "energy_released_eV": {"HSE06": 0.88, "DD-r²SCAN": 1.4, "HISS": 1.32, "r²SCAN": 0.79}, "barrier_rests_on_an_extended_curve_in": "HSE06 and r²SCAN", "barrier_on_the_curves_eV": {"HSE06": 0.02, "r²SCAN": 0.01}, "Marcus's_barrier_eV": {"HSE06": 0.01, "DD-r²SCAN": 0.13, "HISS": 0.1, "r²SCAN": 0.0}, "emitted_light_eV": {"HSE06": 0.21, "DD-r²SCAN": 0.67, "HISS": 0.59, "r²SCAN": 0.12}, "its_width_at_0_K_eV": {"DD-r²SCAN": 0.48}, "absorbed_light_that_frees_the_carrier_eV": {"HSE06": 1.62, "DD-r²SCAN": 2.22, "HISS": 2.12, "r²SCAN": 1.56}, "direct_multiphonon_cross_section_at_300_K_cm²": {"HSE06": 2.7e-14, "DD-r²SCAN": 1.3e-15, "HISS": 2.5e-15, "r²SCAN": 3.9e-14}, "its_range_among_the_hybrids_in_decades": 1.3, "in_HSE06": {"coupling_eV_per_u½Å": 0.032, "coupling_taken_at": "Si_Al–Zr_Al(0)", "Sommerfeld_factor_at_300_K": 11.0, "coefficient_at_300_K_cm³_per_s": 5.7e-07, "cross_section_cm²": {"150 K": 5e-14, "450 K": 1.9e-14}, "its_activation_energy_near_300_K_eV": -0.02}}, "hole_capture": {"reaction": "Si_Al–Zr_Al(0) + h⁺ → Si_Al–Zr_Al(+1)", "centre": "neutral", "energy_released_eV": {"HSE06": 4.71, "DD-r²SCAN": 5.25, "HISS": 5.3, "r²SCAN": 4.11}, "barrier_rests_on_an_extended_curve_in": "HSE06, DD-r²SCAN, HISS and r²SCAN", "barrier_on_the_curves_eV": {"HSE06": "over 2.5", "DD-r²SCAN": "over 2.5", "HISS": "over 2.5", "r²SCAN": "over 2.5"}, "Marcus's_barrier_eV": {"HSE06": "over 2.5", "DD-r²SCAN": "over 2.5", "HISS": "over 2.5", "r²SCAN": "over 2.5"}, "emitted_light_eV": {"HSE06": 3.97, "DD-r²SCAN": 4.43, "HISS": 4.5, "r²SCAN": 3.35}, "its_width_at_0_K_eV": {"HSE06": 0.51, "DD-r²SCAN": 0.53, "HISS": 0.53, "r²SCAN": 0.51}, "absorbed_light_that_frees_the_carrier_eV": {"HSE06": 5.38, "DD-r²SCAN": 5.98, "HISS": 6.03, "r²SCAN": 4.78}, "doubts_on_the_cross_section": "In HSE06 the capture releases over three times its relaxation energy, where one vibration gives far too little, and other routes usually take over.", "direct_multiphonon_cross_section_at_300_K_cm²": {"HSE06": "under 1e-24", "DD-r²SCAN": "under 1e-24", "HISS": "under 1e-24", "r²SCAN": "under 1e-24"}, "in_HSE06": {"coupling_eV_per_u½Å": 0.0041, "coupling_taken_at": "Si_Al–Zr_Al(+1)", "Sommerfeld_factor_at_300_K": 1.0}}, "agreement_between_methods": {"the_level_lies": {"in the gap's upper half": "HSE06, DD-r²SCAN, HISS and r²SCAN"}, "the_lower_barrier_on_the_curves_is": {"the electron's": "HSE06, DD-r²SCAN, HISS and r²SCAN"}, "the_electron's_capture_is": {"inverted": "HSE06, DD-r²SCAN, HISS and r²SCAN"}, "the_hole's_capture_is": {"inverted": "HSE06, DD-r²SCAN, HISS and r²SCAN"}, "range_of_λ_among_the_hybrids_as_percent_of_its_mean": 9}, "atoms_in_HSE06": {"orbital_that_takes_the_carrier": "By Löwdin's projections at x = 0.5 and one k-point, which can make like atoms differ, it has 67% on Zr1 (mostly d), and 2% on the half of the atoms that is furthest from the defect.", "bonds_and_near_distances_that_change_most_Å_from_+1_to_0": ["N7–Zr1 2.204 → 2.315", "N5–Zr1 2.031 → 2.127", "N8–Zr1 2.728 → 2.666", "Al3–N8 1.975 → 1.923", "Al1–N1 1.912 → 1.866", "N5–Al2 1.864 → 1.828"], "columns": "atom | place at x = 0, in Å from the defect's middle | move to x = 1, in Å | moments at x = 0 and 1, in μB | Bader charges likewise", "nearest_atoms": ["Si1 | 1.62 0.01 0.12 | 0.01 -0.02 0.01 | 0.01 0.04 | 3.13 3.13", "Zr1 | -1.62 -0.01 -0.12 | 0.07 0.02 -0.11 | 0.59 1.04 | 1.99 1.62", "N1 | 0.30 -0.92 -0.50 | 0.08 -0.07 0.02 | 0.04 0.07 | -2.36 -2.43", "N2 | 3.07 -0.81 -0.45 | 0.02 0.00 0.01 | 0.00 0.00 | -2.46 -2.47", "N3 | 1.56 0.02 1.90 | 0.01 0.00 0.01 | 0.00 0.00 | -2.46 -2.47", "N4 | 1.56 1.70 -0.45 | -0.01 -0.01 0.01 | 0.00 0.01 | -2.46 -2.46", "N5 | -3.34 -1.00 -0.54 | -0.04 -0.02 0.00 | 0.01 0.06 | -2.30 -2.38", "N6 | -1.54 2.03 -0.56 | -0.03 0.07 0.00 | 0.03 0.05 | -2.33 -2.37", "N7 | -1.57 0.01 2.08 | 0.01 0.01 0.00 | 0.04 0.04 | -2.36 -2.40", "N8 | -1.55 0.03 -2.85 | -0.02 0.01 -0.05 | 0.02 0.06 | -2.48 -2.54", "Al1 | 0.05 -2.71 0.12 | 0.01 -0.02 0.01 | 0.01 0.03 | 2.48 2.48", "Al2 | -4.75 0.02 0.12 | 0.02 -0.01 0.00 | 0.01 0.02 | 2.48 2.48", "Al3 | -1.56 0.03 -4.83 | -0.01 0.00 0.00 | 0.00 0.01 | 2.48 2.48"]}, "curves_in_HSE06": {"columns": "x | Q in u½Å | the cell's energy in eV above its own minimum, of Si_Al–Zr_Al(+1) | of Si_Al–Zr_Al(0). Brackets mark a point that the curve leaves out, as one charge's electrons are changing their state there or before it, and a dash one that wasn't obtained.", "points": ["-2.30 | -3.61 | 2.578 | –", "-1.61 | -2.52 | 1.365 | –", "-1.05 | -1.64 | 0.598 | –", "-0.51 | -0.79 | 0.140 | (0.995)", "0.00 | 0.00 | 0.000 | 0.469", "0.25 | 0.39 | 0.034 | 0.268", "0.50 | 0.78 | 0.136 | 0.121", "0.75 | 1.17 | 0.305 | 0.031", "1.00 | 1.57 | 0.542 | 0.000", "1.53 | 2.40 | 1.276 | 0.147", "2.08 | 3.25 | (2.308) | 0.610", "2.62 | 4.09 | – | 1.409", "3.17 | 4.97 | – | 2.609"]}, "host_crystal": {"primitive_cell_Å": ["3.1071 0.0000 0.0000", "-1.5536 2.6908 0.0000", "0.0000 0.0000 4.9789"], "supercell_matrix": [[-4, 0, 0], [1, -2, 2], [2, 5, 0]], "nearest_image_Å": 12.4, "means_over_directions_in_r²SCAN": {"optical_permittivity": 4.24, "static_permittivity": 8.23, "mean_longitudinal_optical_phonon_meV": 113}, "masses_of_one_band_and_valley_in_HSE06": {"electron": {"density_of_states": 0.3, "harmonic_mean": 0.3}, "hole": {"density_of_states": 1.6, "harmonic_mean": 0.64}}}, "run_times": ["HSE06 relaxation and search for lower electronic states in our DFT code, 3 runs (160 atoms): 25 to 43 s each on one H100.", "HSE06 in our DFT code: both charges' relaxations, the points of both curves, and the searches for lower electronic states (160 atoms): 171 s on one H100.", "HSE06 relaxation of the perfect supercell, and band edges in the primitive cell, in our DFT code (160 atoms): 16 s on one H200.", "HSE06 electron–phonon couplings with the band edges in our DFT code (160 atoms): 123 s on one H100.", "DD-r²SCAN in our DFT code: both charges' relaxations, the points of both curves, and the searches for lower electronic states (160 atoms): 214 s on one H100.", "DD-r²SCAN relaxation of the perfect supercell, and band edges in the primitive cell, in our DFT code (160 atoms): 17 s on one H200.", "HISS in our DFT code: both charges' relaxations, the points of both curves, and the searches for lower electronic states (160 atoms): 220 s on one H100.", "HISS relaxation of the perfect supercell, and band edges in the primitive cell, in our DFT code (160 atoms): 34 s on one H200.", "r²SCAN in our DFT code: both charges' relaxations, the points of both curves, and the searches for lower electronic states (160 atoms): 838 s on 32 vCPUs (Intel Xeon Platinum 8488C).", "r²SCAN relaxation of the perfect supercell, and band edges in the primitive cell, in our DFT code (160 atoms): 12 s on one H200."]}